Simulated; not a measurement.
{"what": "The least recoil energy that knocks Cl off a surface, as in sputtering and in the ion step of plasma atomic layer etching", "surface": "bare Cu(100), then modified (added Cl: 8 in the cell, or 7.9 per nm²)", "kick": "It's given to the Cl atom, along the outward normal.", "series": "Other records change the material, its ending, the modifier, its coverage, the kicked atoms or the angle.", "method": "Born–Oppenheimer molecular dynamics in plane-wave PAW DFT, with r²SCAN in VASP, a cutoff of 400 eV and no dipole correction. It has a shifted 2×2 mesh, Gaussian smearing of 0.2 eV, whose free energy it follows, and the PAW files Cl and Cu.", "search": "The kicked atoms are given one common velocity, and the rest start still, at 0 K. Velocity Verlet moves them on VASP's forces, with no thermostat and a time step that keeps each move under about 0.1 Å. As bonds stretch, the electrons are solved again from spin-polarised starts, and a lower state is taken. A trial near the threshold then goes back to about where that state became the lower. The energy that it still gains is added to the outward motion of the kicked atoms and their ligands. A trial ends once the leading atom has turned back, or has come clear, with whatever it carries, by 2.5 Å more than the covalent radii's sum and at least 4 Å, or by 0.8 Å less once it's over the whole slab and pulled by under 0.2 eV/Å. One that does neither in 1.6 ps or 700 steps, or that nears the slab's next image, counts as not leaving. One that is clear counts as leaving if it has energy to spare. That is its kinetic energy along the normal, less the binding that remains and the numerical drift of the total energy, of which a hot molecule, or one with atoms that weren't kicked, is charged only its rise's share. The binding comes from the slab and the fragment calculated apart, each neutral and as it stands. Kicks are tried until one that takes it off and one that doesn't lie within 6%. That assumes that a stronger kick never does less, which can fail where the atom runs into others or can take them with it. Where that seemed likely, a weaker kick was tried too.", "limits": "This is one site and one direction, and counts only the first flight. What leaves is taken to be neutral, and the electrons stay in their lowest state that was found. Their total spin is free to change, which a real flight may be too quick for, and would then cost more. There are no vibrations, which would spread the threshold, and no spin–orbit coupling, which would lower it for a heavy open-shell atom. It isn't the ion energy at which sputtering begins, since an ion passes on only part of its energy, and that has to be turned outwards.", "check_against_measurements": "Three thresholds in r²SCAN were checked against electron-beam damage. A threshold's largest part is the energy to free an atom, which was checked by 24 elements' cohesive energies, without zero-point or spin–orbit terms. In r²SCAN those are a mean of 0.36 eV (6%) off, and the differences between elements 0.51 eV (25%), of which 94% have the right sign. The three thresholds meet the marks that were set beforehand, but those differences miss theirs, of 20%, so a comparison between elemental solids is rough. Its bonds to other elements weren't checked.", "slab": "Cu₈₀Cl₈, over 101 Å². The slab was cut from the bulk crystal, with 5 atomic layers. The lowest 2 are held at the bulk's places. The modified layer is the lowest, in r²SCAN+rVV10 in our DFT code, of those that learned potentials proposed after 19,843 trial structures. A plasma leaves a layer that is less ordered, and often thicker. Its lattice is r²SCAN+rVV10's, from our DFT code. Its free atoms were relaxed in r²SCAN in VASP, to a largest force of 0.03 eV/Å.", "threshold_in_r²SCAN": {"eV": 3.41, "between_eV": [3.395, 3.582], "found": "where the spare energy vanishes, by interpolation", "the_Cl_leaves_just_above_it_as": "Cl", "ratio_to_the_frozen_removal_energy": 1.05}, "doubts": ["Some of these results are doubtful; see the notes after them."], "the_kicked_atoms": {"about": "In r²SCAN, before the kick. Bonds are judged by distance, up to 1.25 times the covalent radii's sum, but none is counted between a compound's cations, and only one for an H on a non-metal. Bader's charges scatter by about 0.1 e between like atoms.", "kicked_mass_Da": 35.5, "depth_of_the_Cl_under_the_highest_atom_Å": 0.0, "bonds_to_the_rest_Å": {"Cl–Cu": [2.43, 2.44, 2.44, 2.44]}, "Bader_charges_e": {"the_kicked_Cl": -0.53, "mean_of_the_atoms_that_hold_it": {"Cu": 0.25}}}, "frozen_removal_energy": {"about": "The energy to take the kicked atoms far away with every atom frozen, theirs and the slab's, as single points on the r²SCAN structure. The slab and the free atoms are each neutral, and each the lowest that a few starting spins led to. The other methods start from r²SCAN's electronic states, and only rVV10 has long-range dispersion. Nothing relaxes, so it's more than a desorption energy.", "eV": {"r²SCAN": 3.24, "r²SCAN+rVV10": 3.47, "PBEsol": 3.51, "RPBE": 2.56}, "the_methods": "agree that it costs energy", "spread_eV": 0.94, "spread_%_of_r²SCAN's": 29.2, "moments_in_r²SCAN_μB": {"free Cl": 1, "the slab that is left": 0.0}}, "trials_in_r²SCAN": [{"kick_eV": 3.395, "outcome": "Cl comes clear, but would fall back", "after_fs": 101, "steps_calculated": 32, "highest_rise_Å": 2.75, "kinetic_energy_along_the_normal_eV": 0.53, "binding_that_remains_eV": 0.61, "spare_eV": -0.02, "gained_by_changes_of_spin_state_eV": 0.02, "drift_of_the_total_energy_%_of_the_kick": -1.8}, {"kick_eV": 3.582, "outcome": "Cl leaves", "after_fs": 109, "steps_calculated": 35, "highest_rise_Å": 3.04, "kinetic_energy_along_the_normal_eV": 0.59, "binding_that_remains_eV": 0.47, "spare_eV": 0.19, "drift_of_the_total_energy_%_of_the_kick": -2.1}, {"kick_eV": 4.836, "outcome": "Cl leaves", "after_fs": 76, "steps_calculated": 34, "highest_rise_Å": 3.01, "kinetic_energy_along_the_normal_eV": 1.95, "binding_that_remains_eV": 0.54, "spare_eV": 1.45, "gained_by_changes_of_spin_state_eV": 0.02, "drift_of_the_total_energy_%_of_the_kick": -0.9}], "the_slowest_flight_that_left": {"about": "In r²SCAN, after the kick of 3.582 eV. The rise, the kinetic energy and the pull are along the normal, for the centre of mass of the kicked atoms with any ligands that hung on them, less any that have broken away. Their moment is that within the PAW spheres, which hold only part of it.", "columns": ["fs", "rise_Å", "kinetic_energy_eV", "the_cell's_potential_energy_eV", "pull_back_eV_per_Å", "moment_μB"], "rows": [[13.54, 0.58, 2.98, 0.57, 1.64, 0.0], [25.32, 1.02, 2.26, 1.25, 1.55, 0.0], [42.02, 1.55, 1.53, 1.92, 1.17, 0.0], [62.39, 2.08, 1.04, 2.39, 0.75, 0.0], [82.54, 2.53, 0.78, 2.66, 0.4, 0.0], [109.22, 3.04, 0.59, 2.79, 0.28, 0.0]], "hardest_pull_eV_per_Å": 1.67, "at_a_rise_of_Å": 0.67, "as_Cl_comes_clear": {"angle_from_the_normal_deg": 0, "kinetic_energy_of_its_sideways_motion_eV": 0.0, "kinetic_energy_of_the_slab_eV": 0.13, "largest_move_of_an_atom_of_the_slab_Å": 0.15}}, "least_energy_of_a_particle_that_could_give_the_kick": {"about": "By the kinematics of one elastic head-on collision, from the r²SCAN threshold. They hold only for one direct hit from behind the atom, as by an electron that has crossed a thin foil, and aren't thresholds for a plasma's ions.", "an_ion_eV": {"He": 9.36, "Ne": 3.69, "Ar": 3.42, "Kr": 4.08, "Xe": 5.1}, "an_electron_keV": 52.4}, "tests_of_the_method": {"The frozen removal energy in r²SCAN on a Γ-centred 3×3 mesh": {"eV": 3.36, "difference_eV": 0.12, "difference_%": 3.8}}, "structure": {"about": "In Å, with atoms counted from 0.", "cell": [[10.07, 0.0, 0.0], [0.0, 10.07, 0.0], [0.0, 0.0, 22.8]], "symbols": ["Cu", "Cu", "Cu", "Cu", "Cu", "Cu", "Cu", "Cu", "Cu", "Cu", "Cu", "Cu", "Cu", "Cu", "Cu", "Cu", "Cu", "Cu", "Cu", "Cu", "Cu", "Cu", "Cu", "Cu", "Cu", "Cu", "Cu", "Cu", "Cu", "Cu", "Cu", "Cu", "Cu", "Cu", "Cu", "Cu", "Cu", "Cu", "Cu", "Cu", "Cu", "Cu", "Cu", "Cu", "Cu", "Cu", "Cu", "Cu", "Cu", "Cu", "Cu", "Cu", "Cu", "Cu", "Cu", "Cu", "Cu", "Cu", "Cu", "Cu", "Cu", "Cu", "Cu", "Cu", "Cu", "Cu", "Cu", "Cu", "Cu", "Cu", "Cu", "Cu", "Cu", "Cu", "Cu", "Cu", "Cu", "Cu", "Cu", "Cu", "Cl", "Cl", "Cl", "Cl", "Cl", "Cl", "Cl", "Cl"], "positions": [[1.259, 1.259, 2.0], [1.259, 3.776, 2.0], [1.259, 6.294, 2.0], [1.259, 8.811, 2.0], [3.776, 1.259, 2.0], [3.776, 3.776, 2.0], [3.776, 6.294, 2.0], [3.776, 8.811, 2.0], [6.294, 1.259, 2.0], [6.294, 3.776, 2.0], [6.294, 6.294, 2.0], [6.294, 8.811, 2.0], [8.811, 1.259, 2.0], [8.811, 3.776, 2.0], [8.811, 6.294, 2.0], [8.811, 8.811, 2.0], [2.518, 2.518, 3.78], [2.518, 5.035, 3.78], [2.518, 7.552, 3.78], [2.518, 0.0, 3.78], [5.035, 2.518, 3.78], [5.035, 5.035, 3.78], [5.035, 7.552, 3.78], [5.035, 0.0, 3.78], [7.552, 2.518, 3.78], [7.552, 5.035, 3.78], [7.552, 7.552, 3.78], [7.552, 0.0, 3.78], [0.0, 2.518, 3.78], [0.0, 5.035, 3.78], [0.0, 7.552, 3.78], [0.0, 0.0, 3.78], [3.776, 3.776, 5.58], [3.776, 6.294, 5.58], [3.776, 8.811, 5.58], [3.776, 1.259, 5.58], [6.294, 3.776, 5.58], [6.293, 6.294, 5.58], [6.294, 8.811, 5.58], [6.294, 1.259, 5.58], [8.811, 3.776, 5.58], [8.811, 6.294, 5.58], [8.811, 8.811, 5.58], [8.811, 1.259, 5.58], [1.259, 3.776, 5.58], [1.259, 6.294, 5.58], [1.259, 8.811, 5.58], [1.259, 1.259, 5.58], [5.035, 5.035, 7.393], [5.035, 7.552, 7.411], [5.035, 0.0, 7.393], [5.035, 2.517, 7.411], [7.552, 5.035, 7.411], [7.552, 7.552, 7.393], [7.552, 0.0, 7.411], [7.552, 2.517, 7.393], [0.0, 5.035, 7.393], [0.0, 7.552, 7.411], [0.0, 0.0, 7.393], [0.0, 2.517, 7.411], [2.518, 5.035, 7.411], [2.518, 7.552, 7.394], [2.517, 0.0, 7.411], [2.518, 2.517, 7.393], [6.294, 6.293, 9.205], [6.293, 8.811, 9.205], [6.293, 1.259, 9.205], [6.293, 3.776, 9.205], [8.811, 6.294, 9.205], [8.811, 8.811, 9.206], [8.811, 1.258, 9.205], [8.811, 3.776, 9.205], [1.259, 6.294, 9.206], [1.259, 8.811, 9.205], [1.259, 1.259, 9.205], [1.259, 3.776, 9.205], [3.776, 6.293, 9.205], [3.776, 8.811, 9.205], [3.776, 1.259, 9.205], [3.776, 3.776, 9.205], [2.517, 5.034, 10.867], [7.552, 10.071, 10.867], [7.554, 5.036, 10.867], [5.036, 2.518, 10.867], [10.07, 2.517, 10.867], [0.0, 7.554, 10.867], [2.518, 0.0, 10.867], [5.036, 7.553, 10.867]], "held_atoms": [0, 1, 2, 3, 4, 5, 6, 7, 8, 9, 10, 11, 12, 13, 14, 15, 16, 17, 18, 19, 20, 21, 22, 23, 24, 25, 26, 27, 28, 29, 30, 31], "kicked_atoms": [80], "direction_of_the_kick": [0, 0, 1], "moves_of_over_0.2_Å_by_the_end_of_the_trial_at_3.582_eV": {"Cl 80": [0.0, 0.0, 3.04]}}, "notes_on_the_results": {"doubts": ["At 3.395 eV much binding remained where the trajectory stopped, 0.61 eV (18% of the kick). That usually means that the fragment still shares charge with the slab, which r²SCAN exaggerates. Any further loss to the slab is neglected."]}, "run_times": ["r²SCAN relaxation in VASP (88 atoms): 4,008 s on 32 vCPUs (Intel Xeon).", "single point in VASP (r²SCAN), 7 runs (87 to 88 atoms): 401 to 1,980 s each on 32 vCPUs (AMD EPYC, Intel Xeon).", "single points of a free atom or molecule in VASP, in several spin states (r²SCAN) (1 atoms): 31 s on 16 vCPUs (AMD EPYC).", "a leg of a r²SCAN trajectory in VASP, 8 runs (88 atoms): 2,982 to 6,946 s each on 32 vCPUs (AMD EPYC, Intel Xeon).", "single points in VASP (r²SCAN, r²SCAN+rVV10, PBEsol, RPBE), 2 runs (87 to 88 atoms): 685 to 702 s each on 32 vCPUs (AMD EPYC).", "single points of a free atom or molecule in VASP, in several spin states (r²SCAN, r²SCAN+rVV10, PBEsol, RPBE) (1 atoms): 41 s on 16 vCPUs (AMD EPYC).", "r²SCAN single point in VASP, with Bader's charges by critic2 (88 atoms): 491 s on 32 vCPUs (AMD EPYC)."]}